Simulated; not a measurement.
{"formula": "RbBeCmF6", "space_group": "P2_1/m", "property": "electric field gradients and quadrupole couplings", "method": {"name": "r²SCAN", "program": "dft", "known_error": "In our tests on 74 crystals, none a known magnet or with a U, 83 quadrupole couplings lay typically 10% from the measured ones, but small ones can be far off, and in four salts with nearly degenerate d orbitals Fe's Mössbauer splittings were mostly 1.6 to 3 times too large."}, "notes": ["The gradients are for atoms at rest. Vzz is the tensor's principal value of largest size. A coupling is the size of eQVzz/h, for the isotope's tabulated quadrupole moment Q (Stone, IAEA, INDC(NDS)-0833, 2021). A site's number counts its element's sites in the structure's order.", "Spin–orbit coupling is left out, which can move the gradients at and beside Cm. In our tests it moved some heavy elements' by next to nothing, and Bi's in Bi₂Se₃ by over half.", "The gradients are those of the magnetic state, whose order, uneven filling of the orbitals or slight distortion can give a site a gradient or an asymmetry that the structure's symmetry forbids. Where it makes a site's atoms differ, the largest is given. An NQR line leaves out the hyperfine field of that order, which would split it.", "The remaining notes are on the crystal's structure and ground state.", "Nearly all the compounds of Cm from which the hull is built are copies of like elements' compounds, so a missing competing phase is likelier than usual.", "The gap of a halide in r²SCAN is typically 25 to 35% too narrow, by our tests.", "With spin–orbit coupling a gap in r²SCAN is usually too narrow, so it needn't be nearer the real one than the gap without.", "r²SCAN can choose the wrong magnetic order, or give one to a crystal that really has none."], "caution": "Some of these results are doubtful; see the notes after them.", "values": {"sites": {"Rb": {"Vzz_1e21_V_per_m2": 1.53, "asymmetry": 0.44, "Vzz_axis": "at 73° to its shortest bond (to F)", "isotope": "87Rb", "quadrupole_coupling_size_MHz": 4.95, "highest_NQR_line_MHz": 2.55}, "Be": {"Vzz_1e21_V_per_m2": -0.059, "asymmetry": 0.9, "isotope": "9Be", "quadrupole_coupling_size_MHz": 0.076, "highest_NQR_line_MHz": 0.043}, "Cm": {"Vzz_1e21_V_per_m2": null}, "F1": {"Vzz_1e21_V_per_m2": 7.46, "asymmetry": 0.25}, "F2": {"Vzz_1e21_V_per_m2": 6.61, "asymmetry": 0.17}, "F3": {"Vzz_1e21_V_per_m2": 7.35, "asymmetry": 0.23}, "F4": {"Vzz_1e21_V_per_m2": 2.37, "asymmetry": 0.14}}}, "structure": {"cell": {"a": 6.478, "b": 6.042, "c": 7.32, "beta": 113.1}, "sites": [["Rb", "2e", 0.0813, 0.25, 0.2196], ["Be", "2e", 0.7658, 0.25, 0.5322], ["Cm", "2e", 0.3876, 0.25, 0.8179], ["F", "2e", 0.5586, 0.25, 0.585], ["F", "2e", 0.983, 0.25, 0.7259], ["F", "4f", 0.2337, 0.5431, 0.5932], ["F", "4f", 0.3144, 0.5025, 0.0312]], "relaxed_in": "r²SCAN", "starting_structure": "a guess, made by putting other elements into another crystal's structure, with its cell estimated from like compounds, by learned potentials and a fit to DFT's volumes"}, "ground_state": {"method": "r²SCAN", "program": "dft", "energy_above_hull_meV_per_atom": 0, "magnetic_order": "antiferromagnetic"}, "notes_on_the_results": {"notes": ["In 10²¹ V/m², Vzz comes out as +18.3 (asymmetry 0.49) at Cm. That isn't given as a value, since the f shell may be partly filled, and this calculation can't be relied on for which of its orbitals are filled.", "Where the asymmetry is near 1, Vzz's sign and axis say little."]}, "run_times": {"this_property": ["r²SCAN single point with electric field gradients (18 atoms, 150 k-points, spin-polarised): 71 s on 16 vCPUs (Intel Xeon)."]}}